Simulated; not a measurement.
{"formula": "MnWO4", "space_group": "P2/c", "property": "the elastic constants, and the bulk, shear and Young's moduli", "method": {"name": "small strains, starting from the crystal as relaxed in BLYP", "program": "our DFT code", "run_in": "BLYP", "as_run": ["Our DFT code strained the relaxed crystal, in BLYP."], "by_quantity": ["bulk modulus: BLYP, Hill's mean"], "in_general": "The cell is strained slightly along each independent direction, its atoms are relaxed, and the elastic constants are read from the stresses, in the ground state's own method and magnetic order. The moduli are Hill's means for a dense polycrystal at 0 K. They say how a perfect crystal gives at first, and nothing of when it yields or breaks. Our DFT code, VASP or ABINIT gives the forces and stresses, and our own scripts fit the constants to them. Outside our DFT code they also relax the atoms, and they correct VASP's stress for its cutoff."}, "notes": ["Our DFT code strained the relaxed crystal, in BLYP."], "structure": {"cell": {"a": 4.835, "b": 5.896, "c": 5.066, "beta": 91.07}, "sites": [["Mn", "2e", 0, 0.1785, 0.25], ["W", "2f", 0.5, 0.6775, 0.25], ["O", "4g", 0.2453, 0.1308, 0.6013], ["O", "4g", 0.2878, 0.3925, 0.0607]], "relaxed_in": "BLYP", "starting_structure": "a measured one from the Crystallography Open Database"}, "values": {"bulk_modulus_in_GPa": 109, "shear_modulus_in_GPa": 42, "Young's_modulus_in_GPa": 112}, "notes_on_the_results": {"notes": ["Elastic constants in GPa (atoms relaxed under strains of about 1%, x along a and y in the plane of a and b): C₁₁ = 173, C₁₂ = 63.2, C₁₃ = 85.4, C₂₂ = 142, C₂₃ = 83.6, C₃₃ = 241, C₄₄ = 49.9, C₅₅ = 60.6, C₆₆ = 18.1, C₁₅ = 9.0, C₂₅ = 4.0, C₃₅ = 8.1, C₄₆ = −6.4.", "A polycrystal, by Hill's mean: bulk modulus 109 GPa, shear modulus 42.2 GPa, Young's modulus 112 GPa, Poisson's ratio 0.33."]}, "run_times": {"this_calculation": ["Our DFT code, BLYP relaxation in a fixed cell for the elastic constants, 9 runs (48 atoms, 36 k-points, spin-polarised): from 72 s (3 steps) to 6.1 min (12 steps) on 16 vCPUs, summing to 25 min."]}}